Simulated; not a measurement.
{"formula": "Rb2Li2HfS4", "space_group": "C2/m", "property": "spin–orbit splittings at the band edges", "method": {"name": "r²SCAN with spin–orbit coupling", "program": "dft", "known_error": "In our tests on 11 semiconductors with no atom heavier than tellurium, r²SCAN's split-off energies were typically 5% under the measured ones (in Carrier and Wei, arXiv:cond-mat/0403409), while its gaps are usually too narrow, and its spin splittings have had only one test against measurement (Sakano et al., arXiv:1205.3005)."}, "notes": ["The bands, and so the gap, were made self-consistent with spin–orbit coupling, with no atom moved.", "The crystal has an inversion, which with time reversal keeps every level twofold, so no band's spins are split.", "Coordinates of k are in the reciprocal axes of the conventional cell.", "The remaining notes are on the crystal's structure and ground state.", "The gap in r²SCAN is typically 20 to 30% too narrow, by our tests."], "values": {"r²SCAN_gap_without_the_coupling_eV": 1.88, "r²SCAN_gap_with_the_coupling_eV": 1.87, "valence_top_at": "Γ", "conduction_bottom_at": "zone-boundary point k = (1, 0, 0)", "valence_spin_splitting_meV": 0, "valence_spin_splitting_coefficient_α_eV_Å": 0, "conduction_spin_splitting_meV": 0, "conduction_spin_splitting_coefficient_α_eV_Å": 0}, "structure": {"cell": {"a": 14.504, "b": 3.902, "c": 7.621, "beta": 109.28}, "sites": [["Rb", "4i", 0.1378, 0, 0.5607], ["Li", "4i", 0.3199, 0, 0.0172], ["Hf", "2a", 0, 0, 0], ["S", "4i", 0.1856, 0, 0.1572], ["S", "4i", 0.4847, 0, 0.217]], "relaxed_in": "r²SCAN", "starting_structure": "a calculated one from the Alexandria database"}, "ground_state": {"method": "r²SCAN", "program": "dft", "energy_above_hull_meV_per_atom": 9, "magnetic_order": "none"}, "notes_on_the_results": {"notes": ["Without the coupling, neither edge is a threefold level that lies clear of the other bands, so no split-off energy is given."]}, "run_times": {"this_property": ["r²SCAN+SOC single point with band energies (9 atoms, 60 k-points, with a search for the band edges over many further k-points): 9 s on 16 vCPUs (AMD EPYC)."]}}